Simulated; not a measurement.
{"property": "capture of carriers at a defect's level", "host": "Hf₀.₅Zr₀.₅O₂ in hafnia's polar orthorhombic form, with Hf and Zr in alternate (001) planes", "formula": "HfZrO4", "space_group": "Pc", "defect": "N on a site of O next to Sc on a site of Hf", "symbol": "N_O–Sc_Hf", "level": "(+2/+1)", "lies_on": "site 2 of O's 4 kinds (2 Hf and 1 Zr at a mean 2.11 Å in the crystal)", "method": "Every value is calculated by DFT, and not measured, in our plane-wave PAW DFT code. Each is under its method's name: the screened hybrid HSE06; DD-r²SCAN, which is r²SCAN with a share of 1/ε∞ = 0.205 of unscreened exact exchange; the middle-range hybrid HISS; or plain r²SCAN, whose gap is too narrow. The cell has 144 sites, on r²SCAN's lattice, with one mean-value k-point and smooth cutoffs centred on 510 eV (HSE06 and HISS) and 540 eV (DD-r²SCAN and r²SCAN). Each charge's start came from a search of many sites, shapes and spins in r²SCAN and HSE06, on an earlier build. HSE06 relaxed those starts. To find two states that a downhill path joins, one charge's structure is then given the other charge and relaxed. Each method relaxed both states at those spins, and followed each along the line through the minima, with closed shells kept unpolarised. Lower electronic states were searched for at both minima's structures, and not at the other points. The points take a looser SCF tolerance than the default, which moved a test's energy by under 0.2 meV. Where the carrier leaves its orbital on the defect, the difference of the two curves is extended as a straight line. Levels have Kumagai and Oba's correction (Phys. Rev. B 89, 195205), and count from that method's own band edges. The ions beyond the cell are added, as a second vibration that a point charge displaces, to the relaxation energies, Huang–Rhys factors, light, barriers and cross-sections. Cross-sections follow Alkauskas, Yan and Van de Walle (Phys. Rev. B 90, 075202), on each method's anharmonic curves. All take HSE06's electron–phonon coupling with the bands within 26 meV of the edge, uncorrected for the cell's charge, and a point charge's Sommerfeld factor at HSE06's harmonic mean mass. That analysis is by our own code. There is no spin–orbit coupling, dispersion term, vibrational entropy or narrowing of the gap by vibrations.", "lab_check": {"result": "This kind missed most of the marks that were set before it was compared with measurements. Only its levels passed. The figures are HSE06's, mostly for Si, Ge and GaN, and no gate oxide or silicon nitride was checked.", "levels": "Passed in HSE06 and DD-r²SCAN, and missed in the other two. 55 of 57 were found, and missed by 0.13 eV on average (10% of the gap), and by up to 0.67. DD-r²SCAN's missed by 0.13, HISS's by 0.18 and r²SCAN's by 0.28. Differences within a host missed by 0.14 eV, which is 90% of their mean size, though those over 0.2 eV had the right sign in 93% of pairs. The only three in oxides (Ga₂O₃ and ZnO) were all about 0.4 eV too shallow (34 to 71% of their depth). HSE06's gaps of GaN and AlN are 8% too narrow, and the other hybrids' 5 to 16% too wide. Oxides' gaps may be further off.", "relaxation_energies": "Missed. 20 were too large by 0.17 eV on average (53% of the measured mean), as an offset and not a factor, and the other hybrids' were larger still. In GaN about 0.07 eV of that comes from how the measured ones are defined. Changes within a host were good to 28%, and those over 0.1 eV had the right sign in 96% of pairs. Ten phonon energies were 37% too low, largely as they leave out the ions beyond the cell.", "light": "Missed. All 16 energies were too low, by 0.45 eV on average (17%; DD-r²SCAN's missed by 12% and HISS's by 11%) and by up to 1.3 in ZnO, though changes over 0.2 eV within a host all had the right sign. Ten widths in GaN were within 11% on average, but their order was unreliable.", "cross_sections": "Missed badly. 30 of 44 got a value. The 16 that release under three times their relaxation energy were off by a median factor of 10, and by up to 10⁵. The other 14 were off by a median factor of about 6,000, and by up to 10¹⁰ or more, nearly all too low, as were all 7 at attractive centres.", "barriers": "Missed. The cross-sections' own had a value for only 11, which missed by 0.02 eV on average, or as much as their size. Of the 16 classical barriers on the curves, 8 were under 0.1 eV, and the rest were 0.12 to 2.3 eV. So a high barrier or a small cross-section here doesn't show that the real capture is slow."}, "known_error": "A random sample, of 69 levels of 25 defects, was repeated in HSE06 in a cell about twice as large, at one k-point. In gaps over 2 eV the levels moved by 0.3% of the gap on average, the relaxation energies by 1.5% of their mean and the barriers by 5% of theirs. In narrower gaps those were 1.3%, 7% and 27%, the last mostly in a few cases. Cross-sections typically moved under twofold, but at worst by over 10⁵ (in Ge). By the later, fuller set of those repeats, about one in nine distances between the minima, and one in seven Huang–Rhys factors, moved by 10% or more. Searching 26 crossings in all coordinates changed their barriers by about 20% of their mean, and lowered 5 by over 0.1 eV. In a small cell, VASP's HSE06 repeated 172 sums of the two relaxation energies to 0.3% of their mean in the wider gaps, and to 0.5% in the narrower. In one more it ended in another electronic state, and was 55% higher. A barrier that rests on an extended curve is rough. Searching 61 defects again, with three times the random moves, found a lower state at 7 of their 183 stable charges (4%).", "definitions": "Q is the mass-weighted distance along the straight line from the higher charge's minimum (x = 0) to the lower's (x = 1). A charge's relaxation energy is its energy at the other's structure above its own minimum. Its phonon energy is from the cell's curvature along Q about that minimum, and its Huang–Rhys factor counts the phonons in its relaxation. A barrier on the curves is the least classical energy at which the two states meet, with the carrier at its band's edge. Tunnelling or a crossing off the line can make a real activation energy far lower, and a repulsive centre's field adds to it. Marcus's is (released − λ)²/4λ, for the mean relaxation energy λ, where the two are within twofold. A capture is inverted if it releases more than the final charge's relaxation energy. Light's energies are vertical ones, between the level and that band's edge. They're given where they lie in the gap and both charges keep the carrier on the defect, and don't show that it glows. A width is at half height, for a Gaussian. It takes one vibration along the line for all those in the cell, and so is narrower than they would give wherever soft and stiff ones both take part. A cross-section is for direct capture by many phonons alone, into one final structure, and is the coefficient over √(3kT/m), with the density-of-states mass. It leaves out capture through excited or hydrogen-like states, other vibrations, Auger capture and light, so a real one can be far larger. The carrier is taken to be in its band, though many oxides trap holes by themselves. A host's atom between the sites, with an empty site beside it, has sometimes just swung aside by about 1 Å, with its bonds whole. A small v is a vacancy.", "notes_with_values_in_HSE06_unless_they_name_another_method": ["In this host HSE06 traps a hole with no defect, about 0.35 eV from its band's edge. So a defect binds one only by as much as its level is deeper than that.", "Some of these results are doubtful; see the notes after them."], "band_gap_eV": {"HSE06": 5.62, "DD-r²SCAN": 6.33, "HISS": 6.49, "r²SCAN": 4.47}, "level_above_valence_band_eV": {"HSE06": 1.88, "DD-r²SCAN": 2.01, "HISS": 2.34, "r²SCAN": 0.93}, "distance_between_the_minima_u½Å": {"HSE06": 4.85, "DD-r²SCAN": 4.81, "HISS": 4.83, "r²SCAN": 4.77}, "longest_move_of_an_atom_Å": {"HSE06": 0.66, "DD-r²SCAN": 0.67, "HISS": 0.65, "r²SCAN": 0.69}, "part_of_each_relaxation_energy_from_ions_beyond_the_cell_eV": 0.29, "states": [{"charge": 2, "net_spin_μB": 0, "structure_in_HSE06": "One Sc lies 0.30 Å from a 7-fold site of Hf, with 6 O at 2.02 to 2.30 Å and 1 N at 2.14 Å. One N lies between the sites, with 2 O at 1.43 Å, 1 Sc at 2.14 Å and 2 Zr at 2.19 to 2.79 Å. A 3-fold site of O is empty, 2.32 Å from the Sc and 1.44 Å from the N. Those two atoms are 2.14 Å apart.", "relaxation_energy_eV": {"HSE06": 2.18, "DD-r²SCAN": 2.19, "HISS": 2.47, "r²SCAN": 1.64}, "phonon_energy_meV": {"HSE06": 78, "DD-r²SCAN": 77, "HISS": 85, "r²SCAN": 70}, "Huang_Rhys_factor": {"HSE06": 28.0, "DD-r²SCAN": 28.0, "HISS": 29.0, "r²SCAN": 23.0}}, {"charge": 1, "net_spin_μB": 1, "structure_in_HSE06": "One Sc lies 0.34 Å from a 7-fold site of Hf, with 6 O at 1.99 to 2.27 Å and 1 N at 2.08 Å. One N lies 0.97 Å from a 3-fold site of O, with 1 O at 1.38 Å, 1 Sc at 2.08 Å and 1 Zr at 2.21 Å. Those two atoms are 2.08 Å apart.", "relaxation_is_a_rough_one_from_an_extended_curve_in": "HSE06, DD-r²SCAN, HISS and r²SCAN", "relaxation_energy_eV": {"HSE06": 4.34, "DD-r²SCAN": 4.65, "HISS": 4.96, "r²SCAN": 4.05}, "phonon_energy_meV": {"HSE06": 38, "DD-r²SCAN": 39, "HISS": 40, "r²SCAN": 37}, "Huang_Rhys_factor": {"HSE06": 110.0, "DD-r²SCAN": 120.0, "HISS": 120.0, "r²SCAN": 110.0}}], "electron_capture": {"reaction": "N_O–Sc_Hf(+2) + e⁻ → N_O–Sc_Hf(+1)", "centre": "attractive", "energy_released_eV": {"HSE06": 3.73, "DD-r²SCAN": 4.32, "HISS": 4.16, "r²SCAN": 3.54}, "barrier_rests_on_an_extended_curve_in": "HSE06, DD-r²SCAN, HISS and r²SCAN", "barrier_on_the_curves_eV": {"HSE06": 0.05, "DD-r²SCAN": 0.01, "HISS": 0.07, "r²SCAN": 0.03}, "Marcus's_barrier_eV": {"HSE06": 0.02}, "doubts_on_the_cross_section": "A value over 2.4e-14 cm² passes what s-wave scattering allows at 300 K, so it only shows that the capture is very fast.", "direct_multiphonon_cross_section_at_300_K_cm²": {"HSE06": 4.2e-14, "DD-r²SCAN": 1e-13, "HISS": 2e-14, "r²SCAN": 5.9e-14}, "its_range_among_the_hybrids_in_decades": 0.7, "in_HSE06": {"coupling_eV_per_u½Å": 0.014, "coupling_taken_at": "N_O–Sc_Hf(+1)", "Sommerfeld_factor_at_300_K": 18.0, "coefficient_at_300_K_cm³_per_s": 3.6e-07, "cross_section_cm²": {"150 K": 7.4e-14, "450 K": 3.2e-14}, "its_activation_energy_near_300_K_eV": -0.02}}, "hole_capture": {"reaction": "N_O–Sc_Hf(+1) + h⁺ → N_O–Sc_Hf(+2)", "centre": "repulsive", "energy_released_eV": {"HSE06": 1.88, "DD-r²SCAN": 2.01, "HISS": 2.34, "r²SCAN": 0.93}, "barrier_on_the_curves_eV": {"HSE06": 0.04, "DD-r²SCAN": 0.02, "HISS": 0.01}, "Marcus's_barrier_eV": {"HSE06": 0.14}, "doubts_on_the_cross_section": "In HSE06 the curves cross close to the minimum at which the coupling was taken, where a coupling that is linear in the move vanishes, so the cross-section may be off tenfold or more, mostly by being too small.", "direct_multiphonon_cross_section_at_300_K_cm²": {"HSE06": 1e-17, "r²SCAN": 2.2e-20}, "in_HSE06": {"coupling_eV_per_u½Å": 0.057, "coupling_taken_at": "N_O–Sc_Hf(+1)", "Sommerfeld_factor_at_300_K": 0.016, "coefficient_at_300_K_cm³_per_s": 7.5e-11, "cross_section_cm²": {"150 K": 2e-18, "450 K": 2.3e-17}, "its_activation_energy_near_300_K_eV": 0.06}}, "agreement_between_methods": {"the_level_lies": {"in the gap's lower half": "HSE06, DD-r²SCAN, HISS and r²SCAN"}, "the_lower_barrier_on_the_curves_is": {"neither, within 0.05 eV or both too high": "HSE06 and DD-r²SCAN", "the hole's": "HISS", "the electron's": "r²SCAN"}, "the_electron's_capture_is": {"not inverted": "HSE06, DD-r²SCAN, HISS and r²SCAN"}, "the_hole's_capture_is": {"not inverted": "HSE06, DD-r²SCAN, HISS and r²SCAN"}, "range_of_λ_among_the_hybrids_as_percent_of_its_mean": 13}, "atoms_in_HSE06": {"orbital_that_takes_the_carrier": "By Löwdin's projections at x = 0.5 and one k-point, which can make like atoms differ, it has 54% on N1 (mostly p), 21% on O2 (mostly p) and 9% on O1 (mostly p), and 1% on the half of the atoms that is furthest from the defect.", "bonds_and_near_distances_that_change_most_Å_from_+2_to_+1": ["O2–N1 1.433 → 2.582", "Hf2–O2 2.634 → 2.100", "Zr2–N1 2.789 → 3.250", "Zr1–O1 3.139 → 2.944", "Zr2–O1 2.324 → 2.442", "Hf2–O11 2.127 → 2.244"], "columns": "atom | place at x = 0, in Å from the defect's middle | move to x = 1, in Å | moments at x = 0 and 1, in μB | Bader charges likewise", "nearest_atoms": ["Sc1 | 0.23 -1.14 0.80 | -0.04 -0.01 0.06 | 0.00 0.02 | 2.13 2.12", "N1 | 0.46 0.32 -0.76 | -0.20 0.32 0.54 | 0.00 0.67 | -0.25 -0.51", "O1 | 1.76 0.29 -0.17 | -0.16 0.07 0.07 | 0.00 0.15 | -0.95 -0.92", "O2 | 0.72 0.12 -2.15 | 0.09 0.03 -0.54 | 0.00 0.03 | -0.92 -1.34", "O3 | -1.19 -1.94 1.99 | -0.02 -0.01 0.03 | 0.00 0.00 | -1.37 -1.37", "O4 | 1.48 -2.29 1.98 | 0.00 -0.01 0.02 | 0.00 0.00 | -1.37 -1.38", "O5 | 1.37 -2.29 -0.61 | -0.05 0.06 0.00 | 0.00 0.00 | -1.39 -1.40", "O6 | 0.76 0.13 2.46 | -0.02 -0.04 0.11 | 0.00 0.01 | -1.36 -1.35", "Zr1 | -0.10 2.05 -1.99 | 0.08 -0.16 -0.03 | 0.00 0.01 | 2.67 2.70", "O7 | -1.39 -1.89 -0.59 | 0.00 0.01 0.01 | 0.00 0.01 | -1.38 -1.38", "O8 | -1.37 2.98 -0.57 | 0.01 -0.02 -0.02 | 0.00 0.01 | -1.40 -1.40", "Hf1 | -2.58 1.92 0.77 | 0.03 -0.01 -0.01 | 0.00 0.01 | 2.75 2.75", "O9 | -3.19 0.19 -0.07 | 0.00 -0.01 0.01 | 0.00 0.00 | -1.38 -1.39", "O10 | -1.82 0.77 2.34 | -0.02 0.01 0.04 | 0.00 0.00 | -1.38 -1.38", "Zr2 | 2.65 -0.96 -1.91 | -0.13 0.04 -0.05 | 0.00 0.02 | 2.74 2.74", "Zr3 | 2.49 -0.84 3.21 | 0.00 0.00 0.01 | 0.00 0.00 | 2.75 2.74", "Zr4 | -0.11 1.79 3.21 | -0.01 0.00 0.00 | 0.00 0.01 | 2.75 2.74", "Zr5 | -2.74 -0.88 3.20 | -0.01 0.00 0.02 | 0.00 0.00 | 2.76 2.75", "Hf2 | 0.16 -0.95 -4.50 | 0.05 0.08 0.07 | 0.00 0.00 | 2.77 2.78", "O11 | -1.37 -1.86 -5.67 | -0.01 -0.01 0.00 | 0.00 0.00 | -1.38 -1.39"]}, "curves_in_HSE06": {"columns": "x | Q in u½Å | the cell's energy in eV above its own minimum, of N_O–Sc_Hf(+2) | of N_O–Sc_Hf(+1). Brackets mark a point that the curve leaves out, as one charge's electrons are changing their state there or before it, and a dash one that wasn't obtained.", "points": ["-0.30 | -1.43 | 2.676 | –", "-0.24 | -1.15 | 1.451 | –", "-0.17 | -0.82 | 0.615 | (4.094)", "-0.14 | -0.67 | 0.372 | (3.846)", "0.00 | 0.00 | 0.000 | (3.402)", "0.17 | 0.81 | 0.256 | 2.873", "0.33 | 1.62 | 0.697 | 1.805", "0.50 | 2.43 | 1.094 | 0.985", "0.67 | 3.23 | 1.399 | 0.436", "0.83 | 4.04 | 1.643 | 0.110", "1.00 | 4.85 | 1.895 | 0.000", "1.19 | 5.77 | 2.297 | 0.151", "1.37 | 6.66 | 2.928 | 0.621", "1.55 | 7.52 | 3.848 | 1.427", "1.72 | 8.36 | (5.124) | 2.631"]}, "host_crystal": {"primitive_cell_Å": ["0.0000 5.0511 0.0000", "-0.0077 0.0000 5.0781", "5.2654 0.0000 -0.0080"], "supercell_matrix": [[-2, 1, -1], [1, -2, -1], [-1, -2, 1]], "nearest_image_Å": 12.5, "means_over_directions_in_r²SCAN": {"optical_permittivity": 4.88, "static_permittivity": 23.6, "mean_longitudinal_optical_phonon_meV": 83}, "masses_of_one_band_and_valley_in_HSE06": {"electron": {"density_of_states": 1.8, "harmonic_mean": 1.8}, "hole": {"density_of_states": 2.5, "harmonic_mean": 1.7}}}, "notes_on_the_results": {"notes_with_values_in_HSE06_unless_they_name_another_method": ["This N_O–Sc_Hf(+2) lies 0.12 eV above the lowest that was found at that charge, and so is metastable. The level between the two charges' lowest states is at 2.00 eV from the valence band's edge.", "In N_O–Sc_Hf(+2), N has left its site.", "At the other charge's structure N_O–Sc_Hf(+2) has a lower electronic state than the one whose values are given: by 0.25 eV in HSE06 (net spin 0 μB), 0.37 eV in DD-r²SCAN (net spin 0 μB), 0.37 eV in HISS (net spin 0 μB) and 0.35 eV in r²SCAN (net spin 2 μB).", "In HSE06, DD-r²SCAN, HISS and r²SCAN an atom moves by over 0.6 Å, so one straight vibration describes the change only roughly."]}, "run_times": ["HSE06 relaxation and search for lower electronic states in our DFT code, 4 runs (144 atoms): 29 to 46 s each on one H100.", "HSE06 in our DFT code: both charges' relaxations, the points of both curves, and the searches for lower electronic states (144 atoms): 258 s on one H100.", "HSE06 relaxation of the perfect supercell, and band edges in the primitive cell, in our DFT code (144 atoms): 24 s on one H200.", "HSE06 electron–phonon couplings with the band edges in our DFT code (144 atoms): 148 s on one H100.", "DD-r²SCAN in our DFT code: both charges' relaxations, the points of both curves, and the searches for lower electronic states (144 atoms): 368 s on one H100.", "DD-r²SCAN relaxation of the perfect supercell, and band edges in the primitive cell, in our DFT code (144 atoms): 24 s on one H200.", "HISS in our DFT code: both charges' relaxations, the points of both curves, and the searches for lower electronic states (144 atoms): 379 s on one H100.", "HISS relaxation of the perfect supercell, and band edges in the primitive cell, in our DFT code (144 atoms): 34 s on one H200.", "r²SCAN in our DFT code: both charges' relaxations, the points of both curves, and the searches for lower electronic states (144 atoms): 1,451 s on 32 vCPUs (AMD EPYC 9755).", "r²SCAN relaxation of the perfect supercell, and band edges in the primitive cell, in our DFT code (144 atoms): 17 s on 32 vCPUs (AMD EPYC)."]}